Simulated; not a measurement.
{"formula": "Ce2O3", "space_group": "Ia-3", "property": "refractive index and optical absorption", "method": {"name": "r²SCAN+U by independent particles, moved to HSE06's gap, without excitons, local fields, phonons or spin–orbit coupling", "program": "dft", "known_error": "We have no test on magnets, and in our tests on 54 other crystals with direct gaps over 1.2 eV, it missed the refractive index measured below the gap by 3% on average."}, "notes": ["Spin–orbit coupling, which is left out, splits a partly filled f shell, and may change the gap and this spectrum markedly.", "The onsets share the error of HSE06's gap. We have no test on such magnets, and in our tests on 44 magnetic insulators of 3d metals HSE06 missed the measured gap by 0.7 eV on average.", "The remaining notes are on the crystal's structure and ground state.", "In our tests on UO₂, CeO₂ and CeF₃, the gap in r²SCAN+U was about 1 to 3 eV too narrow (against the measured gaps in Chen and Kaltsoyannis, J. Phys. Chem. C 126, 11426, 2022; Lukens et al., Chemical Science, 2023; and Itoh et al., Journal of Luminescence, 2009).", "r²SCAN+U can choose the wrong magnetic order, or give one to a crystal that really has none."], "caution": "Some of these results are doubtful; see the notes after them.", "values": {"refractive_index_at_long_wavelengths": 1.97, "electronic_permittivity": 3.86, "refractive_index_at_589_nm": 2.03, "abbe_number": null, "onset_of_direct_absorption_at_1_per_μm_eV": 2.73, "onset_above_band_gap_eV": 0.34, "onset_of_direct_absorption_at_10_per_μm_eV": 2.86, "direct_absorption_at_589_nm_per_μm": 0, "efficiency_of_an_ideal_solar_cell_0.5_μm_thick_by_direct_absorption_percent": 8.8}, "measured": ["Measured on Ce2O3 (P-3m1): refractive index 2.19.", "Measured on Ce2O3 (P-3m1): refractive index 1.95."], "structure": {"cell": {"a": 11.23}, "sites": [["Ce", "8a", 0, 0, 0], ["Ce", "24d", 0.279, 0, 0.25], ["O", "48e", 0.101, 0.1394, 0.6292]], "relaxed_in": "r²SCAN+U (U = 1 eV on Ce)", "starting_structure": "a calculated one from the Materials Project"}, "ground_state": {"method": "r²SCAN+U", "program": "dft", "energy_above_hull_meV_per_atom": 0, "magnetic_order": "ferromagnetic", "kind_of_order_is_decided_in_this_method": false}, "notes_on_the_results": {"notes": ["Every transition is moved up by 1.61 eV, which makes the least direct gap 2.40 eV, as in HSE06. That is also its band gap, to within 0.02 eV.", "The transition across r²SCAN+U's least direct gap, at Γ, is forbidden or nearly so: its Kane energy 2|p|²/m is under 0.01 eV. No transition at that point up to 3.0 eV higher has a mean Kane energy of 1 eV.", "Direct absorption that is under 1 per μm, but can still matter in a thick piece, begins at the least direct gap of 2.40 eV.", "Up to 9 eV, the mean ε₂, smoothed by 0.1 eV, has peaks of 0.95 at 2.9 eV, 0.65 at 3.4 eV and 4.8 at 7.8 eV.", "The index rises by 0.0913 from 656 to 486 nm, for an Abbe number of 11.3, which doesn't count, since the crystal absorbs at or near those wavelengths.", "Sunlight (AM1.5G) offers 7.7 mA/cm² above the band gap of 2.38 eV, of which a film 500 nm thick on a mirror, with no reflection at its front, absorbs 4.6. With only the radiative loss of a perfect absorber with that gap, a film's efficiency would be 8.8%. That is as uncertain as the absorption near the edge.", "The shift exceeds the gap that it corrects, so the strength of the absorption near the edge is uncertain. Where that absorption is strong, the index is uncertain too, even at long wavelengths. In a magnet one shift for all transitions is crude, and those within an ion's own shell, which colour many such crystals, are missing. r²SCAN+U misplaces the f levels of Ce, so the transitions from or to them are unreliable.", "The remaining notes are on the crystal's structure and ground state.", "The magnetic order is undecided, since the lowest states are too close to rank with confidence.", "The electrons with a U may settle in several states, and the search for others didn't end, so a lower one may have been missed."]}, "run_times": {"this_property": ["HSE06 single point with band energies (40 atoms, 3×3×3 k-mesh, bands at 4 k-points, spin-polarised): 18 min on 32 vCPUs (AMD EPYC).", "r²SCAN+U single point with independent-particle optics, 2 runs (40 atoms, 4×4×4 k-mesh, spin-polarised): 2.0 min (1 k-point for the optics, 246 empty bands) and 31 min (332 empty bands, k·p interpolation between the k-points) on 16 vCPUs (AMD EPYC).", "Together these used 18 vCPU-hours."]}}